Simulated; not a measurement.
{"property": "capture of carriers at a defect's level", "host": "germanium", "formula": "Ge", "space_group": "Fd-3m", "defect": "Ga on a site of Ge next to a vacancy of Ge", "symbol": "Ga_Ge–v_Ge", "level": "(0/-1)", "method": "Every value is calculated by DFT, and not measured, in a plane-wave PAW program. The cell has 216 sites, on the measured lattice (at 298 K, doi:10.1107/S0021889875010965). Each charge's start came from a search of many sites, shapes and spins in r²SCAN and HSE06, on an earlier build. HSE06 relaxed those starts. To find two states that a downhill path joins, one charge's structure is then given the other charge and relaxed. There is no spin–orbit coupling, dispersion term, vibrational entropy or narrowing of the gap by vibrations.", "no_result_in_HSE06": "Ga_Ge–v_Ge(0) has a carrier that is spread over the cell. When the lowest Ga_Ge–v_Ge(-1) was given a hole, a carrier stayed spread over the cell as it relaxed. No two localised states with their level in the gap were obtained. So it has no curves, which doesn't show that the real defect lacks this level.", "run_times": ["HSE06 relaxation and search for lower electronic states in the DFT code, 3 runs (215 atoms): 46 to 50 s each on one H100."]}